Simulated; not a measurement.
{"formula": "Al2(HPO3)3", "space_group": "P6_3/m", "property": "electric field gradients and quadrupole couplings", "method": {"name": "r²SCAN", "program": "dft", "known_error": "In our tests on 74 crystals, 83 quadrupole couplings of various elements lay typically 10% from the measured ones, and within 25% four times in five, though small ones can be far off."}, "notes": ["The gradients are for atoms at rest. Vzz is the tensor's principal value of largest size. A coupling is the size of eQVzz/h, for the isotope's tabulated quadrupole moment Q (Stone, IAEA, INDC(NDS)-0833, 2021). A site's number counts its element's sites in the structure's order.", "Our tests had no ²H. Where water or a CH₃, NH₃ or NH₄ group turns, a measured coupling is an average, and can be far smaller.", "The remaining notes are on the crystal's structure and ground state.", "The gap in r²SCAN is typically 20 to 30% too narrow, by our tests."], "structure": {"cell": {"a": 7.879, "c": 7.105}, "sites": [["Al", "4f", "1/3", "2/3", 0.0555], ["H", "6h", 0.0151, 0.1764, 0.25], ["P", "6h", 0.3612, 0.0495, 0.25], ["O", "6h", 0.1368, 0.5175, 0.25], ["O", "12i", 0.1654, 0.7216, 0.571]], "relaxed_in": "r²SCAN", "starting_structure": "a calculated one from the Open Quantum Materials Database"}, "values": {"sites": {"Al": {"Vzz_1e21_V_per_m2": 0.24, "asymmetry": 0.0, "Vzz_axis": "along c", "isotope": "27Al", "quadrupole_coupling_size_MHz": 0.839, "highest_NQR_line_MHz": 0.252}, "H": {"Vzz_1e21_V_per_m2": 1.79, "asymmetry": 0.0, "isotope": "2H", "quadrupole_coupling_size_MHz": 0.124, "highest_NQR_line_MHz": 0.093}, "P": {"Vzz_1e21_V_per_m2": -3.04, "asymmetry": 0.51}, "O1": {"Vzz_1e21_V_per_m2": 9.61, "asymmetry": 0.52, "isotope": "17O", "quadrupole_coupling_size_MHz": 5.95, "highest_NQR_line_MHz": 1.7}, "O2": {"Vzz_1e21_V_per_m2": 9.77, "asymmetry": 0.21, "isotope": "17O", "quadrupole_coupling_size_MHz": 6.05, "highest_NQR_line_MHz": 1.8}}}, "ground_state": {"method": "r²SCAN", "program": "dft", "energy_above_hull_meV_per_atom": 0, "magnetic_order": "none"}, "notes_on_the_results": {"notes": ["By Löwdin's projections, Al's p orbital along the axis of Vzz holds 0.40 electrons, and the two across it 0.41 each on average. These counts move charge from anions to cations, so they compare only between sites with like neighbours, and to about 0.03 electron. In our tests an imbalance of under 0.2 electron followed the gradient poorly."]}, "run_times": {"this_property": ["r²SCAN single point with electric field gradients (34 atoms, 150 k-points): 10 s on 16 vCPUs (Intel Xeon).", "r²SCAN single point (34 atoms, 150 k-points): 16 s on 16 vCPUs (Intel Xeon).", "Together these used 6.9 vCPU-minutes."]}}